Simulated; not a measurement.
{"formula": "CsMnI3", "space_group": "P6_3/mmc", "property": "electronic permittivity and Born charges", "method": {"name": "HSE06 perturbation theory, with the ions held, on the structure from r²SCAN+U+rVV10 (U = 1.7 eV on Mn), in its magnetic order and averaged over that order's domains", "program": "dft", "known_error": "In our tests of HSE06 on 15 magnetic insulators, beside four in which it gave no value or didn't finish, the electronic permittivity was typically 6% from the measured one, and no crystal's mean error was much over 10%, except in two compounds of Eu, whose values were 20 and 51% too high."}, "notes": ["The indices and the reflectance, at normal incidence, hold well below the gap and above the vibrations, and the polarisability is by Clausius and Mossotti's relation. A single permittivity is a mean over directions, and the single index and the reflectance follow from the mean electronic permittivity. The principal indices are listed lowest first, and the birefringence is their spread.", "Tensors have x along a and y in the plane of a and b, and a Born tensor is that of the atom at its site's listed position, with a row for each direction of the field.", "The structure's stability wasn't tested in HSE06.", "The values leave out spin–orbit coupling.", "The remaining notes are on the crystal's structure and ground state.", "In our tests on five chlorides and bromides, the gap in r²SCAN with a U was up to 1.5 eV too narrow.", "With spin–orbit coupling a gap in r²SCAN+U+rVV10 is usually too narrow, so it needn't be nearer the real one than the gap without.", "r²SCAN+U+rVV10 can choose the wrong magnetic order, or give one to a crystal that really has none."], "caution": "Some of these results are doubtful; see the notes after them.", "structure": {"cell": {"a": 8.157, "c": 6.883}, "sites": [["Cs", "2c", "1/3", "2/3", 0.25], ["Mn", "2a", 0, 0, 0], ["I", "6h", 0.8341, 0.6682, 0.25]], "relaxed_in": "r²SCAN+U+rVV10 (U = 1.7 eV on Mn)", "starting_structure": "a measured one from the Crystallography Open Database"}, "values": {"electronic_permittivity": 3.78, "refractive_index": 1.94, "principal_refractive_indices": [1.928, 1.928, 1.977], "birefringence": 0.049, "reflectance_below_the_gap": 0.103, "electronic_polarisability_Å3_per_formula_unit": 22.8, "electronic_permittivity_tensor": [[3.72, 0, 0], [0, 3.72, 0], [0, 0, 3.91]], "born_charges_e": [{"site": "Cs", "mean": 1.46, "tensor": [[1.51, 0, 0], [0, 1.51, 0], [0, 0, 1.37]]}, {"site": "Mn", "mean": 2.28, "tensor": [[1.99, 0, 0], [0, 1.99, 0], [0, 0, 2.86]]}, {"site": "I", "mean": -1.25, "tensor": [[-0.78, 0, 0], [0, -1.56, 0], [0, 0, -1.41]]}]}, "ground_state": {"method": "r²SCAN+U+rVV10", "program": "dft", "energy_above_hull_meV_per_atom": 0, "magnetic_order": "antiferromagnetic"}, "notes_on_the_results": {"notes": ["Those differ slightly, which adds to the error of any difference between the runs, and can by itself fail a check.", "The field's k-mesh was a little too coarse. So HSE06's response is corrected by half of the change that PBEsol+U shows from that mesh to a converged one, since HSE06's electronic permittivity changed by about that share in our tests. Uncorrected, the mean electronic permittivity is 3.72.", "The remaining notes are on the crystal's structure and ground state.", "The ground state's band edges weren't searched for again with spin–orbit coupling, so its gap with that may be too wide."]}, "run_times": {"this_property": ["HSE06 single point (20 atoms, 4 k-points, spin-polarised): 33 s on 16 vCPUs (Intel Xeon).", "HSE06 DFPT permittivity and Born charges with their ground state (20 atoms, 4 k-points, spin-polarised): 24 min on 32 vCPUs (Intel Xeon).", "PBEsol+U single point (20 atoms, 18 k-points, spin-polarised): 23 s on 4 vCPUs (AMD EPYC).", "PBEsol+U single point (20 atoms, 48 k-points, spin-polarised): 19 s on 16 vCPUs (Intel Xeon).", "PBEsol+U single point with band energies, 3 runs (20 atoms, 48 k-points, spin-polarised): from 34 s (bands at 12 k-points) to 1.8 min (bands at 57 k-points) on 16 vCPUs, summing to 4.2 min.", "PBEsol+U DFPT permittivity and Born charges with their ground state (20 atoms, 4 k-points, spin-polarised): 2.8 min on 16 vCPUs (Intel Xeon).", "PBEsol+U DFPT permittivity and Born charges with their ground state (20 atoms, 24 k-points, further k-points of its own for the field's response, spin-polarised): 3.0 min on 16 vCPUs (Intel Xeon).", "Together these used 16 vCPU-hours."]}}